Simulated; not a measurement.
{"property": "capture of carriers at a defect's level", "host": "β-Ga₂O₃", "formula": "Ga2O3", "space_group": "C2/m", "defect": "Be on a site of Ga next to Li on a site of Ga", "symbol": "Be_Ga–Li_Ga", "level": "(-1/-2)", "lies_on": "site 1 of Ga's 2 kinds (4 O at a mean 1.84 Å in the crystal) and site 2 of Ga's 2 kinds (6 O at a mean 2.00 Å in the crystal)", "method": "Every value is calculated by DFT, and not measured, in our plane-wave PAW DFT code. Each is under its method's name: the screened hybrid HSE06; DD-r²SCAN, which is r²SCAN with a share of 1/ε∞ = 0.265 of unscreened exact exchange; the middle-range hybrid HISS; or plain r²SCAN, whose gap is too narrow. The cell has 170 sites, on r²SCAN's lattice, with one mean-value k-point and smooth cutoffs centred on 510 eV (HSE06 and HISS) and 540 eV (DD-r²SCAN and r²SCAN). Each charge's start came from a search of many sites, shapes and spins in r²SCAN and HSE06, on an earlier build. HSE06 relaxed those starts. To find two states that a downhill path joins, one charge's structure is then given the other charge and relaxed. Each method relaxed both states at those spins, and followed each along the line through the minima, with closed shells kept unpolarised. Lower electronic states were searched for at both minima's structures, and not at the other points. The points take a looser SCF tolerance than the default, which moved a test's energy by under 0.2 meV. Where the carrier leaves its orbital on the defect, the difference of the two curves is extended as a straight line. Levels have Kumagai and Oba's correction (Phys. Rev. B 89, 195205), and count from that method's own band edges. The ions beyond the cell are added, as a second vibration that a point charge displaces, to the relaxation energies, Huang–Rhys factors, light, barriers and cross-sections. Cross-sections follow Alkauskas, Yan and Van de Walle (Phys. Rev. B 90, 075202), on each method's anharmonic curves. All take HSE06's electron–phonon coupling with the bands within 26 meV of the edge, uncorrected for the cell's charge, and a point charge's Sommerfeld factor at HSE06's harmonic mean mass. That analysis is by our own code. There is no spin–orbit coupling, dispersion term, vibrational entropy or narrowing of the gap by vibrations.", "lab_check": {"result": "This kind missed most of the marks that were set before it was compared with measurements. Only its levels passed. The figures are HSE06's, mostly for Si, Ge and GaN, and no gate oxide or silicon nitride was checked.", "levels": "Passed in HSE06 and DD-r²SCAN, and missed in the other two. 55 of 57 were found, and missed by 0.13 eV on average (10% of the gap), and by up to 0.67. DD-r²SCAN's missed by 0.13, HISS's by 0.18 and r²SCAN's by 0.28. Differences within a host missed by 0.14 eV, which is 90% of their mean size, though those over 0.2 eV had the right sign in 93% of pairs. The only three in oxides (Ga₂O₃ and ZnO) were all about 0.4 eV too shallow (34 to 71% of their depth). HSE06's gaps of GaN and AlN are 8% too narrow, and the other hybrids' 5 to 16% too wide. Oxides' gaps may be further off.", "relaxation_energies": "Missed. 20 were too large by 0.17 eV on average (53% of the measured mean), as an offset and not a factor, and the other hybrids' were larger still. In GaN about 0.07 eV of that comes from how the measured ones are defined. Changes within a host were good to 28%, and those over 0.1 eV had the right sign in 96% of pairs. Ten phonon energies were 37% too low, largely as they leave out the ions beyond the cell.", "light": "Missed. All 16 energies were too low, by 0.45 eV on average (17%; DD-r²SCAN's missed by 12% and HISS's by 11%) and by up to 1.3 in ZnO, though changes over 0.2 eV within a host all had the right sign. Ten widths in GaN were within 11% on average, but their order was unreliable.", "cross_sections": "Missed badly. 30 of 44 got a value. The 16 that release under three times their relaxation energy were off by a median factor of 10, and by up to 10⁵. The other 14 were off by a median factor of about 6,000, and by up to 10¹⁰ or more, nearly all too low, as were all 7 at attractive centres.", "barriers": "Missed. The cross-sections' own had a value for only 11, which missed by 0.02 eV on average, or as much as their size. Of the 16 classical barriers on the curves, 8 were under 0.1 eV, and the rest were 0.12 to 2.3 eV. So a high barrier or a small cross-section here doesn't show that the real capture is slow."}, "known_error": "A random sample, of 69 levels of 25 defects, was repeated in HSE06 in a cell about twice as large, at one k-point. In gaps over 2 eV the levels moved by 0.3% of the gap on average, the relaxation energies by 1.5% of their mean and the barriers by 5% of theirs. In narrower gaps those were 1.3%, 7% and 27%, the last mostly in a few cases. Cross-sections typically moved under twofold, but at worst by over 10⁵ (in Ge). By the later, fuller set of those repeats, about one in nine distances between the minima, and one in seven Huang–Rhys factors, moved by 10% or more. Searching 26 crossings in all coordinates changed their barriers by about 20% of their mean, and lowered 5 by over 0.1 eV. In a small cell, VASP's HSE06 repeated 172 sums of the two relaxation energies to 0.3% of their mean in the wider gaps, and to 0.5% in the narrower. In one more it ended in another electronic state, and was 55% higher. A barrier that rests on an extended curve is rough. Searching 61 defects again, with three times the random moves, found a lower state at 7 of their 183 stable charges (4%).", "definitions": "Q is the mass-weighted distance along the straight line from the higher charge's minimum (x = 0) to the lower's (x = 1). A charge's relaxation energy is its energy at the other's structure above its own minimum. Its phonon energy is from the cell's curvature along Q about that minimum, and its Huang–Rhys factor counts the phonons in its relaxation. A barrier on the curves is the least classical energy at which the two states meet, with the carrier at its band's edge. Tunnelling or a crossing off the line can make a real activation energy far lower, and a repulsive centre's field adds to it. Marcus's is (released − λ)²/4λ, for the mean relaxation energy λ, where the two are within twofold. A capture is inverted if it releases more than the final charge's relaxation energy. Light's energies are vertical ones, between the level and that band's edge. They're given where they lie in the gap and both charges keep the carrier on the defect, and don't show that it glows. A width is at half height, for a Gaussian. It takes one vibration along the line for all those in the cell, and so is narrower than they would give wherever soft and stiff ones both take part. A cross-section is for direct capture by many phonons alone, into one final structure, and is the coefficient over √(3kT/m), with the density-of-states mass. It leaves out capture through excited or hydrogen-like states, other vibrations, Auger capture and light, so a real one can be far larger. The carrier is taken to be in its band, though many oxides trap holes by themselves. A host's atom between the sites, with an empty site beside it, has sometimes just swung aside by about 1 Å, with its bonds whole. A small v is a vacancy.", "notes_with_values_in_HSE06_unless_they_name_another_method": ["In this host HSE06 traps a hole with no defect, about 0.24 eV from its band's edge. So a defect binds one only by as much as its level is deeper than that.", "Some of these results are doubtful; see the notes after them."], "band_gap_eV": {"HSE06": 4.21, "DD-r²SCAN": 5.54, "HISS": 5.39, "r²SCAN": 3.02}, "level_above_valence_band_eV": {"HSE06": -0.09, "DD-r²SCAN": 2.34, "HISS": 1.72, "r²SCAN": 0.65}, "distance_between_the_minima_u½Å": {"HSE06": 1.65, "DD-r²SCAN": 5.55, "HISS": 4.75, "r²SCAN": 1.63}, "longest_move_of_an_atom_Å": {"HSE06": 0.14, "DD-r²SCAN": 0.66, "HISS": 0.77, "r²SCAN": 0.12}, "part_of_each_relaxation_energy_from_ions_beyond_the_cell_eV": 0.3, "states": [{"charge": -1, "net_spin_μB": 0, "structure_in_HSE06": "One Be lies on a 4-fold site of Ga, with 4 O at 1.63 to 1.72 Å. One Li lies on a 6-fold site of Ga, with 6 O at 1.99 to 2.21 Å. Those two atoms are 3.40 Å apart.", "relaxation_is_a_rough_one_from_an_extended_curve_in": "r²SCAN", "relaxation_energy_eV": {"HSE06": 0.52, "DD-r²SCAN": 2.95, "HISS": 2.75, "r²SCAN": 0.45}, "phonon_energy_meV": {"HSE06": 27, "DD-r²SCAN": 73, "HISS": 97, "r²SCAN": 22}, "Huang_Rhys_factor": {"HSE06": 12.0, "DD-r²SCAN": 40.0, "HISS": 29.0, "r²SCAN": 11.0}}, {"charge": -2, "net_spin_μB": 1, "structure_in_HSE06": "One Be lies on a 4-fold site of Ga, with 4 O at 1.62 to 1.74 Å. One Li lies on a 6-fold site of Ga, with 6 O at 1.98 to 2.29 Å. Those two atoms are 3.54 Å apart.", "relaxation_is_a_rough_one_from_an_extended_curve_in": "DD-r²SCAN and HISS", "relaxation_energy_eV": {"HSE06": 0.61, "DD-r²SCAN": 5.0, "HISS": 5.38, "r²SCAN": 0.63}, "phonon_energy_meV": {"HSE06": 31, "DD-r²SCAN": 47, "HISS": 35, "r²SCAN": 34}, "Huang_Rhys_factor": {"HSE06": 14.0, "DD-r²SCAN": 100.0, "HISS": 150.0, "r²SCAN": 14.0}}], "electron_capture": {"reaction": "Be_Ga–Li_Ga(-1) + e⁻ → Be_Ga–Li_Ga(-2)", "centre": "repulsive", "energy_released_eV": {"HSE06": 4.29, "DD-r²SCAN": 3.2, "HISS": 3.67, "r²SCAN": 2.37}, "barrier_rests_on_an_extended_curve_in": "DD-r²SCAN and HISS", "barrier_on_the_curves_eV": {"HSE06": "over 2.5"}, "Marcus's_barrier_eV": {"HSE06": "over 2.5", "DD-r²SCAN": 0.04, "HISS": 0.01, "r²SCAN": 1.55}, "emitted_light_eV": {"HSE06": 3.69, "r²SCAN": 1.74}, "its_width_at_0_K_eV": {"HSE06": 0.44, "r²SCAN": 0.46}, "no_cross_section": "No usable electron–phonon coupling was obtained."}, "hole_capture": {"reaction": "Be_Ga–Li_Ga(-2) + h⁺ → Be_Ga–Li_Ga(-1)", "centre": "attractive", "energy_released_eV": {"HSE06": -0.09, "DD-r²SCAN": 2.34, "HISS": 1.72, "r²SCAN": 0.65}, "barrier_rests_on_an_extended_curve_in": "DD-r²SCAN and r²SCAN", "barrier_on_the_curves_eV": {"r²SCAN": 0.03}, "Marcus's_barrier_eV": {"HSE06": 0.19, "DD-r²SCAN": 0.17, "HISS": 0.34, "r²SCAN": 0.01}, "absorbed_light_that_frees_the_carrier_eV": {"HSE06": 0.52, "r²SCAN": 1.28}, "no_cross_section": "No usable electron–phonon coupling was obtained."}, "agreement_between_methods": {"the_level_lies": {"outside the gap": "HSE06", "in the gap's lower half": "DD-r²SCAN, HISS and r²SCAN"}, "the_lower_barrier_on_the_curves_is": {"the hole's": "HSE06 and r²SCAN", "neither, within 0.05 eV or both too high": "DD-r²SCAN", "the electron's": "HISS"}, "the_electron's_capture_is": {"inverted": "HSE06 and r²SCAN", "not inverted": "DD-r²SCAN and HISS"}, "the_hole's_capture_is": {"not inverted": "HSE06, DD-r²SCAN and HISS", "inverted": "r²SCAN"}, "range_of_λ_among_the_hybrids_as_percent_of_its_mean": 122}, "atoms_in_HSE06": {"orbital_that_takes_the_carrier": "By Löwdin's projections at x = 0.5 and one k-point, which can make like atoms differ, it has 33% on O1 (mostly p), 11% on O6 (mostly p), 10% on O3 (mostly p), 7% on O10 (mostly p), 6% on O5 (mostly p) and 5% on O2 (mostly p), and 3% on the half of the atoms that is furthest from the defect.", "bonds_and_near_distances_that_change_most_Å_from_-1_to_-2": ["O1–Li1 2.135 → 2.267", "Ga1–O11 2.122 → 2.213", "O9–Li1 2.209 → 2.287", "O1–Be1 1.627 → 1.690", "O7–Li1 2.074 → 2.020", "Ga2–O3 1.977 → 1.929"], "columns": "atom | place at x = 0, in Å from the defect's middle | move to x = 1, in Å | moments at x = 0 and 1, in μB | Bader charges likewise", "nearest_atoms": ["Be1 | -1.48 -0.79 -0.27 | -0.03 -0.05 -0.08 | 0.00 0.01 | 1.75 1.76", "Li1 | 1.48 0.79 0.27 | 0.10 -0.03 -0.06 | 0.00 0.00 | 0.90 0.90", "O1 | -0.62 0.57 -0.03 | -0.03 0.02 -0.06 | 0.00 0.81 | -1.05 -0.86", "O2 | -0.57 -2.12 -0.05 | 0.00 0.00 -0.02 | 0.00 0.00 | -1.35 -1.45", "O3 | -1.83 -0.72 -1.94 | -0.05 -0.01 -0.03 | 0.00 0.04 | -1.29 -1.44", "O4 | -2.75 -0.75 0.90 | 0.00 -0.01 -0.02 | 0.00 0.01 | -1.43 -1.44", "O5 | 1.81 2.35 -0.91 | 0.05 0.02 0.00 | 0.00 0.00 | -1.29 -1.37", "O6 | 1.79 -0.79 -0.91 | 0.14 -0.02 -0.02 | 0.00 0.01 | -1.17 -1.36", "O7 | 3.41 0.78 1.05 | 0.01 0.01 0.02 | 0.00 0.00 | -1.34 -1.36", "O8 | 1.30 -0.86 1.73 | 0.00 0.00 0.00 | 0.00 0.00 | -1.32 -1.35", "O9 | 1.30 2.43 1.74 | 0.00 0.01 0.01 | 0.00 0.00 | -1.34 -1.35", "Ga1 | 1.37 -2.20 0.30 | -0.01 0.06 -0.05 | 0.00 0.00 | 2.05 2.04", "Ga2 | -1.58 -2.23 -3.20 | -0.01 0.01 0.03 | 0.00 0.00 | 2.04 2.03", "O10 | -1.00 0.80 2.56 | 0.00 -0.01 -0.01 | 0.00 0.06 | -1.25 -1.32", "O11 | 1.26 -3.79 1.69 | 0.00 -0.02 0.01 | 0.00 0.00 | -1.35 -1.35"]}, "curves_in_HSE06": {"columns": "x | Q in u½Å | the cell's energy in eV above its own minimum, of Be_Ga–Li_Ga(-1) | of Be_Ga–Li_Ga(-2). Brackets mark a point that the curve leaves out, as one charge's electrons are changing their state there or before it, and a dash one that wasn't obtained.", "points": ["-2.98 | -4.92 | 2.620 | 4.065", "-2.24 | -3.70 | 1.417 | 2.721", "-1.52 | -2.50 | 0.618 | 1.739", "-0.77 | -1.27 | 0.153 | 0.933", "0.00 | 0.00 | 0.000 | 0.309", "0.25 | 0.41 | 0.015 | 0.175", "0.50 | 0.82 | 0.058 | 0.078", "0.75 | 1.24 | 0.128 | 0.020", "1.00 | 1.65 | 0.222 | 0.000", "1.67 | 2.75 | 0.588 | 0.141", "2.38 | 3.92 | (1.161) | 0.600", "3.11 | 5.12 | (1.994) | 1.401", "3.87 | 6.38 | – | 2.603"]}, "host_crystal": {"primitive_cell_Å": ["0.0000 3.0398 0.0000", "-1.3888 0.0000 5.6410", "6.1283 -1.5199 0.0022"], "supercell_matrix": [[-2, -2, -1], [-4, 1, 0], [1, -1, -2]], "nearest_image_Å": 12.6, "means_over_directions_in_r²SCAN": {"optical_permittivity": 3.78, "static_permittivity": 11.0, "mean_longitudinal_optical_phonon_meV": 80}, "masses_of_one_band_and_valley_in_HSE06": {"electron": {"density_of_states": 0.27, "harmonic_mean": 0.27}, "hole": {"density_of_states": 3.7, "harmonic_mean": 3.6}}}, "notes_on_the_results": {"notes_with_values_in_HSE06_unless_they_name_another_method": ["This Be_Ga–Li_Ga(-1) lies 1.97 eV above the lowest that was found at that charge, and so is metastable. The level between the two charges' lowest states is at 1.89 eV from the valence band's edge.", "At its own structure Be_Ga–Li_Ga(-1) has a lower electronic state than the one whose values are given: by 1.03 eV in HSE06 (net spin 2 μB).", "At the other charge's structure Be_Ga–Li_Ga(-1) has a lower electronic state than the one whose values are given: by 1.00 eV in HSE06 (net spin 0 μB), 1.50 eV in DD-r²SCAN (net spin 2 μB) and 1.68 eV in HISS (net spin 2 μB).", "In HSE06 the level lies outside the gap, so one of the two charges would give up its carrier to a band.", "In DD-r²SCAN and HISS an atom ended over 0.25 Å from its start, so the values are for another structure than HSE06's.", "In DD-r²SCAN the carrier changes its orbital on the defect between the minima. The curves keep to one orbital, so barriers beyond that change are less sure.", "In DD-r²SCAN and HISS an atom moves by over 0.6 Å, so one straight vibration describes the change only roughly."]}, "run_times": ["HSE06 relaxation and search for lower electronic states in our DFT code, 4 runs (170 atoms): 24 to 58 s each on one H100.", "HSE06 in our DFT code: both charges' relaxations, the points of both curves, and the searches for lower electronic states (170 atoms): 283 s on one H100.", "HSE06 relaxation of the perfect supercell, and band edges in the primitive cell, in our DFT code (170 atoms): 19 s on one H200.", "HSE06 electron–phonon couplings with the band edges in our DFT code (170 atoms): 81 s on one H100.", "DD-r²SCAN in our DFT code: both charges' relaxations, the points of both curves, and the searches for lower electronic states (170 atoms): 387 s on one H100.", "DD-r²SCAN relaxation of the perfect supercell, and band edges in the primitive cell, in our DFT code (170 atoms): 17 s on one H200.", "HISS in our DFT code: both charges' relaxations, the points of both curves, and the searches for lower electronic states (170 atoms): 436 s on one H100.", "HISS relaxation of the perfect supercell, and band edges in the primitive cell, in our DFT code (170 atoms): 51 s on one H200.", "r²SCAN in our DFT code: both charges' relaxations, the points of both curves, and the searches for lower electronic states (170 atoms): 1,667 s on 32 vCPUs (Intel Xeon 6975P-C).", "r²SCAN relaxation of the perfect supercell, and band edges in the primitive cell, in our DFT code (170 atoms): 20 s on 32 vCPUs (AMD EPYC)."]}